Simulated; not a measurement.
{"formula": "LiAl(PO4)(OH)", "space_group": "P-1", "property": "relaxed structure and ground state", "method": {"name": "PBE+D3", "program": "dft", "in_general": "The crystal is relaxed with density functional theory in a plane-wave PAW code, using PBE+D3, with spin. That is PBE, a GGA functional, with the D3(BJ) correction for dispersion forces. DFT starts from a learned potential's guess (PET-MAD or PET-OMat) where that lies near the starting structure, and from the starting structure too where the guess goes far. A few collinear magnetic orders are tried wherever a moment survives, and the relaxation keeps the starting symmetry unless such an order lowers it. All this is at 0 K, for perfectly ordered crystals, without zero-point energy, spin–orbit coupling or a Hubbard U."}, "structure": {"cell": {"a": 5.032, "b": 5.216, "c": 7.044, "alpha": 106.52, "beta": 109.16, "gamma": 98.1}, "sites": [["Li", "2i", 0.2527, 0.6107, 0.1847], ["Al", "1a", 0, 0, 0], ["Al", "1b", 0, 0, 0.5], ["H", "2i", 0.3455, 0.0721, 0.3472], ["P", "2i", 0.3255, 0.6409, 0.7673], ["O", "2i", 0.1164, 0.6704, 0.8886], ["O", "2i", 0.1417, 0.9597, 0.275], ["O", "2i", 0.2651, 0.7913, 0.6039], ["O", "2i", 0.3055, 0.3316, 0.6603], ["O", "2i", 0.3562, 0.2389, 0.0686]], "relaxed_in": "PBE+D3", "starting_structure": "a measured one from the Crystallography Open Database", "before_relaxation": {"space_group": "P-1", "cell": {"a": 5.032, "b": 5.188, "c": 7.019, "alpha": 106.62, "beta": 109.27, "gamma": 97.9}, "sites": [["Li", "2i", 0.2506, 0.6102, 0.1899], ["Al", "1a", 0, 0, 0], ["Al", "1b", 0, 0, 0.5], ["H", "2i", 0.312, 0.054, 0.348], ["P", "2i", 0.3261, 0.6418, 0.7665], ["O", "2i", 0.1221, 0.6753, 0.8897], ["O", "2i", 0.1361, 0.9581, 0.2735], ["O", "2i", 0.2627, 0.7903, 0.6035], ["O", "2i", 0.3018, 0.3326, 0.6592], ["O", "2i", 0.3562, 0.24, 0.0743]]}}, "values": {"volume_Å3_per_atom": 8.99, "density_g_per_cm3": 3.0, "formation_energy_eV_per_atom": -2.402, "band_gap_eV": 5.95, "least_direct_gap_eV": 5.99, "magnetic_order": "none"}, "measured": ["Measured at an unlisted temperature: a = 5.032 Å, b = 5.188 Å, c = 7.019 Å, α = 106.62°, β = 109.27° and γ = 97.90° (Groat et al., American Mineralogist 75, 992, 1990; COD 9001290). The relaxed volume is 0.9% larger. In the measured cell, the relaxed fractional coordinates put every atom but H within 0.05 Å of its measured place, and every H within 0.19 Å. A measured place of H is often rough, above all where it was found with X-rays, which hardly see H and put it too near the atom that it is bonded to."], "notes_on_the_results": {"notes": ["Relaxed LiAl(PO₄)(OH): space group P-1, 18 atoms in the primitive cell, 8.99 Å³ per atom, 3.00 g/cm³", "Neighbours: Li has 6 O (5 at 1.97 to 2.10 and 1 at 2.81 Å) and 1 Li at 2.77 Å [2 more O at 3.22 to 3.27 Å]. Al1 and Al2 have 6 O at 1.86 to 1.93 Å [AlO₆ octahedron, angles 86 to 94°]. H has 1 O at 0.99 Å, and faces 1 O at 1.87 Å (O–H···O 160°). P has 4 O (2 at 1.54, 1 at 1.55 and 1 at 1.56 Å). O1 has 1 P at 1.56 Å, 1 Al at 1.93 Å and 2 Li at 2.01 and 2.10 Å. O2 has 1 H at 0.99 Å, 2 Al at 1.91 and 1.92 Å and 1 Li at 1.97 Å. O3 has 1 P at 1.54 Å, 1 Al at 1.93 Å (P–O–Al 139°) and 1 Li at 2.81 Å. O4 and O5 have 1 P at 1.54 to 1.55 Å, 1 Al at 1.86 to 1.91 Å and 1 Li at 2.06 to 2.09 Å. The shortest Li–P distance is 2.63 Å, Li–Al 2.93 Å and Al–Al 3.52 Å.", "DFT ends in this structure both from the starting structure and from a learned potential's guess.", "Formation energy: −2.402 eV per atom, from bcc Li (space group Im-3m), fcc Al (space group Fm-3m), H₂ molecules, black P (space group Cmce; measured enthalpies usually start from red P or else from white P, which lies higher) and O₂ molecules.", "Magnetism: no moments survive from a start with parallel spins.", "Band gap (PBE+D3): 5.95 eV, indirect, from a point near k = (0.34, 0.08, −0.24) to Γ. The least direct gap is 5.99 eV, at Γ. Here k is in the reciprocal axes of the conventional cell."]}, "run_times": {"this_calculation": ["PBE+D3 single point, 2 runs (18 atoms, 72 k-points, spin-polarised): 17 to 19 s each on 4 vCPUs (AMD EPYC).", "PBE+D3 single point (18 atoms, 270 k-points): 10 s on 16 vCPUs (Intel Xeon).", "PBE+D3 relaxation, 2 runs (18 atoms): 6 s (45 k-points, 7 steps) and 7 s (72 k-points, 6 steps) on 16 vCPUs (Intel Xeon).", "PBE+D3 single point with band energies (18 atoms, 72 k-points, bands at 215 k-points): 12 s on 16 vCPUs (AMD EPYC).", "PBE+D3 single point with band energies, 2 runs (18 atoms, 72 k-points): 6 s (bands at 15 k-points) and 13 s (bands at 30 k-points) on 4 vCPUs (AMD EPYC).", "s-dftd3, D3 dispersion energies at several volumes (18 atoms): 1 s on 4 vCPUs (Intel Xeon).", "Together these used 13 vCPU-minutes."]}}